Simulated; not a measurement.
{"material": "V₂Ga₅ on GaAs(110)", "family": "metallic compounds on III–V and II–VI semiconductors", "design": {"semiconductor": "GaAs", "face": "(110)", "contact": "V2Ga5"}, "name": "V₂Ga₅ on GaAs(110)", "semiconductor": "GaAs", "semiconductor_face": "(110)", "contact": "V2Ga5", "contact_structure": "relaxed from COD 9008112", "contact_space_group": "P4/mbm", "spin": "none, so any magnetic order is left out", "terminating_element": null, "segregated_element": null, "method": "Periodic cells of alternating semiconductor and contact, each with two interfaces and its own orientation of the contact, which takes the strain. The learned potential PET-MAD chose each cell's endings and arrangement. Our DFT code then relaxed all but the semiconductor's middle in r²SCAN (PAW, 480 eV). A barrier joins r²SCAN's Fermi level to the bulk's HSE06 band edges through the electrostatic potential in that middle, with spin–orbit coupling in the valence edge. It and the interface energy are means of the cell's two interfaces. The interface energy is against the bulk semiconductor and the strained contact, whose strain energy is the learned potential's, at the chemical potentials given, which are in the middle of any range that is left free, and against the pure element for any added atoms. That with no reservoir has each cell at the potentials that favour it least, of those that the two crystals allow. A relaxation has settled once its forces are under 0.12 eV/Å and the next step promises under 0.03 eV, or once they are under 0.35 eV/Å and two steps have gained under 0.03 eV.", "check_against_measurements": {"summary": "This method failed its comparison with measurements on such contacts. Against 47 published barriers of cleanly laid contacts on III–V crystals, nearly all pure metals and two on an antimony-covered face, it was 0.30 eV off (root mean square), and 0.19 eV too low on average. The difference between two contacts on one crystal was 0.22 eV off, which is worse than the 0.17 eV of predicting none, though the difference between two semiconductors under one metal did beat that. These compounds, the ordered alloys and interface energies are unchecked. So these values are this method's, and aren't known to be a real contact's.", "properties": {}}, "notes": ["arsenic's chemical potential is against its layers as r²SCAN relaxed them, which lie much further apart than in grey arsenic", "every interface is clean and at 0 K; the search lets the outer 3 to 4 Å of each crystal mix, which for a reactive metal can take up most or all of the contact, as that may be only 11 Å thick", "the search is short and can miss the lowest arrangement, and the barriers have no image lowering or band bending", "the k-mesh is shifted to leave out the zone's centre, so states at a band's very edge aren't sampled; a negative barrier means that the Fermi level lies in the band, and its size is rough", "VASP supplied the band edges' small steps from the k-mesh to the true extrema, and the spin–orbit shift"], "electron_barrier_eV": 0.66, "hole_barrier_eV": 0.57, "hse06_band_gap_eV": 1.23, "interface_energy_J_per_m2": 1.12, "interface_energy_with_no_reservoir_J_per_m2": 1.21, "values_are": "means over the cells", "cells_without_a_result": 0, "barrier_standard_error_eV": 0.14, "barrier_standard_error_is": "from these cells' scatter", "chemical_potentials_against_the_elements_eV": {"Ga": -0.19, "As": -0.72, "V": -0.47}, "cells": [{"contact_face": "(100)", "contact_strains_percent": [1.6, -5.3], "area_angstrom2": 113.7, "formula": "As65Ga180V40", "electron_barrier_eV": 0.8, "hole_barrier_eV": 0.42, "interface_energy_J_per_m2": 1.22, "k_mesh": [4, 2, 1], "largest_force_eV_per_angstrom": 0.048, "relaxation_settled": true, "thickest_mixed_layer_angstrom": 0.0, "contact_atoms": 154, "contact_atoms_over_3.6_angstrom_from_the_semiconductors": 128, "structure_from_the_learned_potential": {"lattice_angstrom": [[-8.019, 5.671, 0.0], [-4.01, -11.341, 0.0], [0.691, -7.706, 47.665]], "species": ["Ga", "Ga", "Ga", "Ga", "Ga", "Ga", "Ga", "Ga", "Ga", "Ga", "V", "V", "V", "V", "V", "Ga", "Ga", "Ga", "Ga", "Ga", "Ga", "Ga", "Ga", "Ga", "Ga", "Ga", "Ga", "Ga", "Ga", "Ga", "Ga", "Ga", "Ga", "As", "As", "Ga", "Ga", "As", "Ga", "As", "As", "As", "As", "Ga", "As", "Ga", "As", "As", "Ga", "Ga", "Ga", "Ga", "Ga", "Ga", "Ga", "Ga", "As", "As", "As", "As", "As", "Ga", "As", "Ga", "As", "Ga", "As", "Ga", "As", "Ga", "As", "Ga", "As", "Ga", "As", "Ga", "As", "Ga", "As", "Ga", "As", "Ga", "As", "Ga", "As", "Ga", "As", "Ga", "As", "Ga", "As", "Ga", "As", "Ga", "As", "Ga", "As", "Ga", "As", "Ga", "As", "Ga", "As", "Ga", "As", "Ga", "As", "Ga", "As", "Ga", "As", "Ga", "As", "Ga", "As", "Ga", "As", "Ga", "As", "Ga", "As", "Ga", "As", "Ga", "As", "Ga", "As", "Ga", "As", "Ga", "As", "As", "As", "As", "As", "As", "Ga", "Ga", "Ga", "Ga", "Ga", "Ga", "Ga", "Ga", "Ga", "As", "As", "Ga", "As", "As", "As", "As", "As", "As", "As", "Ga", "Ga", "Ga", "Ga", "As", "Ga", "Ga", "Ga", "Ga", "Ga", "Ga", "Ga", "Ga", "Ga", "Ga", "Ga", "Ga", "Ga", "Ga", "Ga", "V", "V", "V", "V", "V", "Ga", "Ga", "Ga", "Ga", "Ga", "Ga", "Ga", "Ga", "Ga", "Ga", "V", "V", "V", "V", "V", "Ga", "Ga", "Ga", "Ga", "Ga", "Ga", "Ga", "Ga", "Ga", "Ga", "Ga", "Ga", "Ga", "Ga", "Ga", "V", "V", "V", "V", "V", "Ga", "Ga", "Ga", "Ga", "Ga", "Ga", "Ga", "Ga", "Ga", "Ga", "V", "V", "V", "V", "V", "Ga", "Ga", "Ga", "Ga", "Ga", "Ga", "Ga", "Ga", "Ga", "Ga", "Ga", "Ga", "Ga", "Ga", "Ga", "V", "V", "V", "V", "V", "Ga", "Ga", "Ga", "Ga", "Ga", "Ga", "Ga", "Ga", "Ga", "Ga", "V", "V", "V", "V", "V", "Ga", "Ga", "Ga", "Ga", "Ga", "Ga", "Ga", "Ga", "Ga", "Ga", "Ga", "Ga", "Ga", "Ga", "Ga", "V", "V", "V", "V", "V"], "cartesian_positions_angstrom": [[-5.115, -6.744, -17.577], [-2.7, -5.617, -17.478], [-5.942, 2.367, -17.233], [-8.318, 1.199, -17.291], [-7.547, -7.836, -17.228], [-9.125, -3.852, -17.056], [-11.533, -5.064, -17.052], [-1.891, -0.466, -16.888], [-4.277, -1.646, -16.786], [-6.704, -2.756, -16.777], [-5.521, -9.204, -16.705], [-3.933, 0.968, -16.511], [-3.167, -8.114, -16.568], [-6.333, -0.152, -16.398], [-8.795, -1.342, -16.505], [-3.472, -3.878, -15.562], [-8.406, -5.795, -15.572], [-6.598, 4.261, -15.477], [-1.044, -2.497, -15.528], [-5.854, -5.009, -15.521], [-5.241, -7.338, -14.888], [-3.837, -9.712, -14.655], [-2.75, -6.348, -14.638], [-6.195, 1.74, -14.474], [-9.407, -3.182, -14.498], [-2.514, 1.574, -14.351], [-4.4, -0.309, -14.313], [-7.864, -0.408, -14.267], [-9.692, 1.448, -13.794], [-0.499, -0.566, -13.92], [-7.473, -4.774, -13.436], [-5.978, 2.915, -12.228], [-6.08, -8.486, -12.211], [-4.156, -1.576, -12.169], [-3.921, -7.098, -12.259], [-6.211, -3.022, -12.003], [-9.918, -2.804, -11.996], [-7.986, -6.88, -12.077], [-2.046, -2.886, -11.843], [-7.953, -1.321, -11.964], [-8.068, 4.17, -11.789], [-2.044, 1.445, -10.141], [-5.964, 1.516, -10.121], [-4.056, -0.018, -10.157], [-9.988, -4.257, -10.022], [-4.013, -5.74, -10.104], [-6.006, -4.311, -9.955], [-2.047, -4.298, -9.901], [-7.961, 0.108, -9.999], [-8.034, 5.747, -9.971], [-8.01, -5.72, -9.946], [-6.028, -8.548, -8.056], [-6.016, 2.831, -8.032], [-10.008, -2.817, -8.025], [-5.988, -2.823, -8.002], [-2.026, -2.806, -7.975], [-4.012, -1.379, -8.069], [-4.023, -7.12, -8.056], [-7.992, -1.397, -8.036], [-8.024, 4.266, -8.007], [-8.022, -7.122, -7.974], [-4.01, 0.0, -6.015], [-6.015, -4.253, -6.015], [-8.019, -5.671, -6.015], [-6.015, 1.418, -6.015], [-4.01, -11.341, -6.015], [-2.005, -4.253, -6.015], [-4.01, -5.671, -6.015], [-2.005, 1.418, -6.015], [-8.019, 0.0, -6.015], [-10.024, -4.253, -6.015], [-6.015, -8.506, -4.01], [-4.01, -1.418, -4.01], [-6.015, -2.835, -4.01], [-8.019, -7.088, -4.01], [-10.024, -2.835, -4.01], [-8.019, 4.253, -4.01], [-2.005, -2.835, -4.01], [-4.01, -7.088, -4.01], [-6.015, 2.835, -4.01], [-8.019, -1.418, -4.01], [-4.01, -5.671, -2.005], [-2.005, 1.418, -2.005], [-4.01, 0.0, -2.005], [-6.015, -4.253, -2.005], [-8.019, 0.0, -2.005], [-10.024, -4.253, -2.005], [0.0, 0.0, -2.005], [-2.005, -4.253, -2.005], [-8.019, -5.671, -2.005], [-6.015, 1.418, -2.005], [-2.005, -2.835, 0.0], [-4.01, -7.088, 0.0], [-6.015, -8.506, 0.0], [-4.01, -1.418, 0.0], [-6.015, 2.835, 0.0], [-8.019, -1.418, 0.0], [-10.024, -2.835, 0.0], [-8.019, 4.253, 0.0], [-6.015, -2.835, 0.0], [-8.019, -7.088, 0.0], [0.0, 0.0, 2.005], [-2.005, -4.253, 2.005], [-4.01, -5.671, 2.005], [-6.015, -9.924, 2.005], [-8.019, -5.671, 2.005], [-6.015, 1.418, 2.005], [-8.019, 0.0, 2.005], [-10.024, -4.253, 2.005], [-4.01, 0.0, 2.005], [-6.015, -4.253, 2.005], [-10.024, -2.835, 4.01], [-8.019, 4.253, 4.01], [-2.005, -2.835, 4.01], [-4.01, -7.088, 4.01], [-6.015, -2.835, 4.01], [-8.019, -7.088, 4.01], [-6.015, 2.835, 4.01], [-8.019, -1.418, 4.01], [-6.015, -8.506, 4.01], [-4.01, -1.418, 4.01], [-8.019, 0.0, 6.015], [-10.024, -4.253, 6.015], [0.0, 0.0, 6.015], [-2.005, -4.253, 6.015], [-4.01, 0.0, 6.015], [-6.015, -4.253, 6.015], [-8.019, -5.671, 6.015], [-6.015, 1.418, 6.015], [-4.01, -5.671, 6.015], [-2.005, 1.418, 6.015], [-4.023, -7.121, 7.995], [-8.038, -7.102, 8.005], [-3.994, -1.402, 8.013], [-8.032, 4.263, 8.035], [-8.001, -1.419, 8.047], [-5.997, -2.812, 7.984], [-2.0, -2.845, 8.012], [-10.019, -2.835, 8.028], [-6.029, -8.514, 8.039], [-6.039, 2.824, 8.051], [-8.002, -5.581, 9.915], [-4.048, -5.726, 9.997], [-3.986, 0.035, 10.003], [-8.058, 5.723, 10.015], [-2.001, -4.39, 9.93], [-5.99, -4.229, 9.964], [-7.997, -0.068, 10.119], [-10.035, -4.22, 10.068], [-2.024, 1.469, 10.118], [-6.02, 1.411, 10.112], [-3.994, -1.524, 11.862], [-4.066, -7.115, 12.036], [-7.973, -6.987, 11.893], [-8.138, 4.198, 11.944], [-2.065, -3.028, 11.889], [-6.023, -2.881, 11.987], [-5.992, 2.97, 12.026], [-10.032, -2.9, 12.18], [-7.984, -1.44, 12.206], [-6.089, -8.521, 12.23], [-4.038, -6.009, 14.24], [-3.357, -0.606, 14.025], [-7.925, -5.934, 14.071], [-5.984, -4.068, 14.075], [-0.776, -0.718, 14.217], [-2.786, -3.796, 14.154], [-10.202, -4.484, 14.221], [-7.688, -0.252, 14.476], [-8.26, 2.159, 14.6], [-5.887, 3.346, 14.484], [-2.357, 1.781, 14.629], [-5.192, 0.723, 15.088], [-9.894, -1.316, 15.318], [-4.057, -8.406, 15.205], [-9.271, -6.151, 16.215], [-4.434, -3.98, 16.212], [-6.836, -5.062, 16.222], [-2.026, -2.712, 16.343], [-7.672, 4.007, 16.335], [-6.504, -2.383, 16.393], [-4.136, -1.302, 16.472], [-8.868, -3.545, 16.555], [-11.318, -4.734, 16.625], [-1.69, -0.133, 16.634], [-7.255, -7.626, 16.72], [-5.665, 2.655, 17.09], [-4.872, -6.467, 17.021], [-8.101, 1.527, 17.221], [-2.473, -5.233, 17.202], [-6.067, 0.072, 17.563], [-8.484, -1.076, 17.532], [-2.85, -7.861, 17.685], [-5.268, -9.003, 17.548], [-3.662, 1.231, 17.552], [-3.327, -3.133, 18.586], [-5.716, -4.282, 18.538], [-8.072, -5.476, 18.55], [-10.476, -6.555, 18.612], [-0.883, -2.005, 18.641], [-4.253, -0.774, 19.126], [-6.655, -1.93, 19.108], [-9.035, -3.082, 19.15], [-11.486, -4.188, 19.194], [-1.867, 0.379, 19.194], [-5.206, 1.599, 19.69], [-7.613, 0.446, 19.695], [-10.023, -0.693, 19.707], [-4.431, -7.488, 19.711], [-6.846, -8.567, 19.632], [-4.863, -2.77, 20.74], [-7.253, -3.902, 20.75], [-9.666, -5.041, 20.77], [-8.073, 5.178, 20.785], [-2.465, -1.624, 20.771], [-2.819, -4.239, 21.065], [-5.214, -5.371, 21.065], [-7.62, -6.511, 21.051], [-6.029, 3.702, 21.084], [-8.437, 2.565, 21.07], [-4.426, -0.264, 21.739], [-6.825, -1.401, 21.719], [-9.225, -2.538, 21.74], [-3.612, -9.337, 21.771], [-2.02, 0.882, 21.756], [-6.469, 1.207, 22.052], [-8.876, 0.069, 22.044], [-3.256, -6.737, 22.075], [-5.666, -7.868, 22.069], [-4.066, 2.342, 22.061], [-3.598, -2.381, 23.107], [-5.998, -3.518, 23.1], [-8.407, -4.647, 23.116], [-10.817, -5.774, 23.134], [-1.197, -1.234, 23.127], [-5.866, 3.188, 23.669], [-8.268, 2.058, 23.657], [-2.649, -4.753, 23.663], [-5.062, -5.891, 23.667], [-7.472, -7.022, 23.667], [-4.891, 0.824, 24.208], [-7.304, -0.313, 24.196], [-9.713, -1.454, 24.215], [-4.098, -8.253, 24.238], [-6.498, -9.378, 24.232], [-4.455, -3.913, 25.261], [-6.865, -5.052, 25.271], [-9.267, -6.177, 25.288], [-7.664, 4.034, 25.289], [-2.046, -2.775, 25.27], [-4.09, -1.302, 25.557], [-6.502, -2.441, 25.548], [-8.913, -3.576, 25.595], [-11.314, -4.7, 25.623], [-1.684, -0.158, 25.609], [-5.694, 2.677, 26.26], [-8.101, 1.536, 26.242], [-2.491, -5.269, 26.262], [-4.899, -6.403, 26.276], [-7.301, -7.533, 26.289], [-6.055, 0.072, 26.541], [-8.47, -1.08, 26.535], [-2.863, -7.871, 26.597], [-5.257, -8.994, 26.624], [-3.643, 1.211, 26.573], [-3.275, -3.184, 27.654], [-5.68, -4.298, 27.64], [-8.083, -5.434, 27.667], [-10.495, -6.552, 27.67], [-0.893, -1.999, 27.628], [-4.242, -0.796, 28.112], [-6.64, -1.932, 28.109], [-9.07, -3.04, 28.179], [-11.47, -4.171, 28.23], [-1.853, 0.379, 28.226], [-5.205, 1.609, 28.729], [-7.618, 0.445, 28.682], [-10.065, -0.655, 28.746], [-4.421, -7.469, 28.834], [-6.804, -8.602, 28.824], [-4.833, -2.783, 29.736], [-7.256, -3.93, 29.71], [-9.636, -5.039, 29.771], [-8.076, 5.166, 29.813], [-2.458, -1.649, 29.727]]}, "structure_relaxed_in_r2scan": {"lattice_angstrom": [[-8.019, 5.671, 0.0], [-4.01, -11.341, 0.0], [0.71, -7.695, 47.633]], "species": ["Ga", "Ga", "Ga", "Ga", "Ga", "Ga", "Ga", "Ga", "Ga", "Ga", "V", "V", "V", "V", "V", "Ga", "Ga", "Ga", "Ga", "Ga", "Ga", "Ga", "Ga", "Ga", "Ga", "Ga", "Ga", "Ga", "Ga", "Ga", "Ga", "Ga", "Ga", "As", "As", "Ga", "Ga", "As", "Ga", "As", "As", "As", "As", "Ga", "As", "Ga", "As", "As", "Ga", "Ga", "Ga", "Ga", "Ga", "Ga", "Ga", "Ga", "As", "As", "As", "As", "As", "Ga", "As", "Ga", "As", "Ga", "As", "Ga", "As", "Ga", "As", "Ga", "As", "Ga", "As", "Ga", "As", "Ga", "As", "Ga", "As", "Ga", "As", "Ga", "As", "Ga", "As", "Ga", "As", "Ga", "As", "Ga", "As", "Ga", "As", "Ga", "As", "Ga", "As", "Ga", "As", "Ga", "As", "Ga", "As", "Ga", "As", "Ga", "As", "Ga", "As", "Ga", "As", "Ga", "As", "Ga", "As", "Ga", "As", "Ga", "As", "Ga", "As", "Ga", "As", "Ga", "As", "Ga", "As", "Ga", "As", "As", "As", "As", "As", "As", "Ga", "Ga", "Ga", "Ga", "Ga", "Ga", "Ga", "Ga", "Ga", "As", "As", "Ga", "As", "As", "As", "As", "As", "As", "As", "Ga", "Ga", "Ga", "Ga", "As", "Ga", "Ga", "Ga", "Ga", "Ga", "Ga", "Ga", "Ga", "Ga", "Ga", "Ga", "Ga", "Ga", "Ga", "Ga", "V", "V", "V", "V", "V", "Ga", "Ga", "Ga", "Ga", "Ga", "Ga", "Ga", "Ga", "Ga", "Ga", "V", "V", "V", "V", "V", "Ga", "Ga", "Ga", "Ga", "Ga", "Ga", "Ga", "Ga", "Ga", "Ga", "Ga", "Ga", "Ga", "Ga", "Ga", "V", "V", "V", "V", "V", "Ga", "Ga", "Ga", "Ga", "Ga", "Ga", "Ga", "Ga", "Ga", "Ga", "V", "V", "V", "V", "V", "Ga", "Ga", "Ga", "Ga", "Ga", "Ga", "Ga", "Ga", "Ga", "Ga", "Ga", "Ga", "Ga", "Ga", "Ga", "V", "V", "V", "V", "V", "Ga", "Ga", "Ga", "Ga", "Ga", "Ga", "Ga", "Ga", "Ga", "Ga", "V", "V", "V", "V", "V", "Ga", "Ga", "Ga", "Ga", "Ga", "Ga", "Ga", "Ga", "Ga", "Ga", "Ga", "Ga", "Ga", "Ga", "Ga", "V", "V", "V", "V", "V"], "cartesian_positions_angstrom": [[-5.141, -6.798, -17.538], [-2.72, -5.66, -17.422], [-5.955, 2.303, -17.251], [-8.336, 1.15, -17.292], [-7.573, -7.877, -17.24], [-9.134, -3.886, -17.018], [-11.551, -5.109, -17.003], [-1.908, -0.514, -16.838], [-4.287, -1.665, -16.736], [-6.707, -2.803, -16.733], [-5.559, -9.237, -16.676], [-3.917, 0.958, -16.466], [-3.173, -8.139, -16.55], [-6.376, -0.199, -16.404], [-8.748, -1.358, -16.519], [-3.576, -3.883, -15.52], [-8.468, -5.827, -15.55], [-6.618, 4.177, -15.502], [-1.063, -2.536, -15.517], [-5.904, -5.115, -15.526], [-5.074, -7.373, -14.822], [-3.837, -9.786, -14.649], [-2.612, -6.435, -14.647], [-6.044, 1.739, -14.5], [-9.443, -3.284, -14.501], [-2.558, 1.65, -14.335], [-4.353, -0.339, -14.287], [-7.874, -0.312, -14.281], [-9.804, 1.465, -13.792], [-0.547, -0.628, -13.928], [-7.464, -4.794, -13.435], [-5.969, 2.852, -12.232], [-6.115, -8.493, -12.186], [-4.165, -1.547, -12.139], [-3.931, -7.067, -12.25], [-6.216, -2.997, -12.022], [-9.903, -2.774, -12.03], [-8.001, -6.867, -12.072], [-2.085, -2.89, -11.834], [-7.954, -1.275, -11.973], [-8.062, 4.126, -11.792], [-2.033, 1.44, -10.118], [-5.954, 1.529, -10.086], [-4.058, -0.006, -10.128], [-9.991, -4.228, -10.041], [-4.024, -5.72, -10.079], [-6.014, -4.289, -9.958], [-2.047, -4.297, -9.885], [-7.95, 0.125, -9.986], [-8.017, 5.744, -9.994], [-8.021, -5.691, -9.949], [-6.029, -8.544, -8.051], [-6.011, 2.848, -8.018], [-10.012, -2.816, -8.031], [-5.994, -2.814, -8.001], [-2.019, -2.801, -7.972], [-4.009, -1.381, -8.058], [-4.029, -7.119, -8.046], [-7.998, -1.392, -8.034], [-8.019, 4.275, -8.011], [-8.017, -7.107, -7.978], [-4.01, 0.0, -6.015], [-6.015, -4.253, -6.015], [-8.019, -5.671, -6.015], [-6.015, 1.418, -6.015], [-4.01, -11.341, -6.015], [-2.005, -4.253, -6.015], [-4.01, -5.671, -6.015], [-2.005, 1.418, -6.015], [-8.019, 0.0, -6.015], [-10.024, -4.253, -6.015], [-6.015, -8.506, -4.01], [-4.01, -1.418, -4.01], [-6.015, -2.835, -4.01], [-8.019, -7.088, -4.01], [-10.024, -2.835, -4.01], [-8.019, 4.253, -4.01], [-2.005, -2.835, -4.01], [-4.01, -7.088, -4.01], [-6.015, 2.835, -4.01], [-8.019, -1.418, -4.01], [-4.01, -5.671, -2.005], [-2.005, 1.418, -2.005], [-4.01, 0.0, -2.005], [-6.015, -4.253, -2.005], [-8.019, 0.0, -2.005], [-10.024, -4.253, -2.005], [0.0, 0.0, -2.005], [-2.005, -4.253, -2.005], [-8.019, -5.671, -2.005], [-6.015, 1.418, -2.005], [-2.005, -2.835, 0.0], [-4.01, -7.088, 0.0], [-6.015, -8.506, 0.0], [-4.01, -1.418, 0.0], [-6.015, 2.835, 0.0], [-8.019, -1.418, 0.0], [-10.024, -2.835, 0.0], [-8.019, 4.253, 0.0], [-6.015, -2.835, 0.0], [-8.019, -7.088, 0.0], [0.0, 0.0, 2.005], [-2.005, -4.253, 2.005], [-4.01, -5.671, 2.005], [-6.015, -9.924, 2.005], [-8.019, -5.671, 2.005], [-6.015, 1.418, 2.005], [-8.019, 0.0, 2.005], [-10.024, -4.253, 2.005], [-4.01, 0.0, 2.005], [-6.015, -4.253, 2.005], [-10.024, -2.835, 4.01], [-8.019, 4.253, 4.01], [-2.005, -2.835, 4.01], [-4.01, -7.088, 4.01], [-6.015, -2.835, 4.01], [-8.019, -7.088, 4.01], [-6.015, 2.835, 4.01], [-8.019, -1.418, 4.01], [-6.015, -8.506, 4.01], [-4.01, -1.418, 4.01], [-8.019, 0.0, 6.015], [-10.024, -4.253, 6.015], [0.0, 0.0, 6.015], [-2.005, -4.253, 6.015], [-4.01, 0.0, 6.015], [-6.015, -4.253, 6.015], [-8.019, -5.671, 6.015], [-6.015, 1.418, 6.015], [-4.01, -5.671, 6.015], [-2.005, 1.418, 6.015], [-4.025, -7.121, 7.988], [-8.046, -7.097, 8.002], [-4.0, -1.401, 8.009], [-8.03, 4.266, 8.035], [-8.001, -1.42, 8.051], [-5.997, -2.814, 7.986], [-2.002, -2.84, 8.015], [-10.021, -2.836, 8.034], [-6.035, -8.508, 8.037], [-6.04, 2.824, 8.052], [-8.016, -5.577, 9.91], [-4.052, -5.74, 9.995], [-3.993, 0.052, 9.99], [-8.067, 5.735, 10.012], [-1.998, -4.41, 9.909], [-5.994, -4.24, 9.95], [-7.982, -0.071, 10.129], [-10.042, -4.209, 10.076], [-2.031, 1.48, 10.109], [-6.025, 1.431, 10.116], [-3.996, -1.547, 11.814], [-4.06, -7.135, 12.031], [-7.966, -6.982, 11.888], [-8.164, 4.209, 11.941], [-2.073, -3.066, 11.879], [-6.029, -2.907, 11.989], [-5.995, 2.984, 12.036], [-9.995, -2.888, 12.212], [-7.959, -1.407, 12.24], [-6.097, -8.545, 12.251], [-4.035, -6.032, 14.229], [-3.386, -0.68, 13.986], [-7.976, -5.917, 14.06], [-5.974, -4.082, 14.082], [-0.813, -0.779, 14.235], [-2.782, -3.818, 14.158], [-10.198, -4.462, 14.228], [-7.57, -0.186, 14.551], [-8.291, 2.199, 14.61], [-5.905, 3.324, 14.503], [-2.407, 1.787, 14.692], [-5.04, 0.805, 15.098], [-9.842, -1.282, 15.288], [-4.096, -8.401, 15.226], [-9.274, -6.141, 16.2], [-4.422, -3.974, 16.207], [-6.848, -5.046, 16.22], [-2.051, -2.718, 16.332], [-7.67, 4.018, 16.333], [-6.5, -2.399, 16.41], [-4.14, -1.29, 16.451], [-8.86, -3.522, 16.566], [-11.321, -4.712, 16.591], [-1.696, -0.12, 16.603], [-7.268, -7.585, 16.811], [-5.659, 2.67, 17.073], [-4.876, -6.439, 17.02], [-8.099, 1.554, 17.212], [-2.469, -5.215, 17.197], [-6.074, 0.103, 17.524], [-8.47, -1.025, 17.513], [-2.848, -7.811, 17.666], [-5.268, -8.97, 17.546], [-3.654, 1.254, 17.536], [-3.326, -3.134, 18.587], [-5.712, -4.286, 18.542], [-8.071, -5.47, 18.565], [-10.481, -6.527, 18.591], [-0.883, -2.009, 18.63], [-4.251, -0.78, 19.098], [-6.652, -1.912, 19.103], [-9.042, -3.064, 19.142], [-11.483, -4.174, 19.168], [-1.871, 0.389, 19.186], [-5.215, 1.583, 19.667], [-7.618, 0.452, 19.676], [-10.028, -0.688, 19.694], [-4.447, -7.481, 19.687], [-6.862, -8.564, 19.619], [-4.86, -2.793, 20.718], [-7.256, -3.916, 20.731], [-9.665, -5.056, 20.744], [-8.07, 5.16, 20.75], [-2.462, -1.648, 20.744], [-2.826, -4.243, 21.071], [-5.226, -5.38, 21.07], [-7.634, -6.51, 21.069], [-6.037, 3.701, 21.086], [-8.439, 2.563, 21.069], [-4.426, -0.283, 21.738], [-6.829, -1.416, 21.729], [-9.23, -2.554, 21.756], [-3.62, -9.354, 21.767], [-2.022, 0.857, 21.773], [-6.464, 1.204, 22.024], [-8.877, 0.065, 22.012], [-3.262, -6.74, 22.038], [-5.675, -7.874, 22.031], [-4.071, 2.34, 22.026], [-3.616, -2.376, 23.113], [-6.016, -3.522, 23.104], [-8.431, -4.643, 23.126], [-10.838, -5.768, 23.137], [-1.214, -1.229, 23.133], [-5.862, 3.186, 23.666], [-8.267, 2.055, 23.653], [-2.649, -4.759, 23.657], [-5.058, -5.901, 23.658], [-7.468, -7.033, 23.665], [-4.882, 0.804, 24.19], [-7.297, -0.327, 24.183], [-9.701, -1.475, 24.195], [-4.085, -8.281, 24.209], [-6.482, -9.408, 24.207], [-4.449, -3.917, 25.279], [-6.854, -5.054, 25.284], [-9.253, -6.183, 25.307], [-7.654, 4.026, 25.312], [-2.038, -2.788, 25.3], [-4.082, -1.298, 25.537], [-6.496, -2.432, 25.529], [-8.906, -3.569, 25.575], [-11.304, -4.695, 25.597], [-1.677, -0.154, 25.582], [-5.681, 2.668, 26.25], [-8.085, 1.528, 26.238], [-2.478, -5.276, 26.241], [-4.882, -6.412, 26.237], [-7.286, -7.539, 26.265], [-6.05, 0.076, 26.548], [-8.469, -1.071, 26.549], [-2.86, -7.858, 26.614], [-5.249, -8.98, 26.634], [-3.638, 1.217, 26.572], [-3.272, -3.195, 27.651], [-5.677, -4.318, 27.634], [-8.087, -5.447, 27.652], [-10.493, -6.576, 27.663], [-0.887, -2.006, 27.625], [-4.242, -0.809, 28.113], [-6.647, -1.952, 28.107], [-9.069, -3.063, 28.18], [-11.469, -4.198, 28.233], [-1.853, 0.363, 28.219], [-5.199, 1.586, 28.726], [-7.607, 0.409, 28.695], [-10.064, -0.675, 28.732], [-4.407, -7.507, 28.837], [-6.804, -8.625, 28.788], [-4.842, -2.832, 29.714], [-7.249, -3.986, 29.703], [-9.628, -5.105, 29.765], [-8.069, 5.105, 29.798], [-2.449, -1.684, 29.73]]}}, {"contact_face": "(110)", "contact_strains_percent": [6.8, -4.5], "area_angstrom2": 68.2, "formula": "As39Ga99V24", "electron_barrier_eV": 0.52, "hole_barrier_eV": 0.71, "interface_energy_J_per_m2": 1.01, "k_mesh": [6, 2, 1], "largest_force_eV_per_angstrom": 0.043, "relaxation_settled": true, "thickest_mixed_layer_angstrom": 0.0, "contact_atoms": 84, "contact_atoms_over_3.6_angstrom_from_the_semiconductors": 64, "structure_from_the_learned_potential": {"lattice_angstrom": [[0.0, 5.671, 0.0], [-12.029, 0.0, 0.0], [-4.026, -0.025, 45.207]], "species": ["Ga", "Ga", "Ga", "Ga", "V", "V", "V", "V", "Ga", "Ga", "Ga", "Ga", "Ga", "Ga", "Ga", "Ga", "V", "V", "Ga", "Ga", "As", "Ga", "As", "As", "As", "As", "As", "Ga", "Ga", "Ga", "Ga", "Ga", "Ga", "As", "As", "As", "Ga", "As", "Ga", "As", "Ga", "As", "Ga", "As", "Ga", "As", "Ga", "As", "Ga", "As", "Ga", "As", "Ga", "As", "Ga", "As", "Ga", "As", "Ga", "As", "Ga", "As", "Ga", "As", "Ga", "As", "Ga", "As", "Ga", "As", "Ga", "As", "Ga", "As", "Ga", "As", "Ga", "As", "As", "As", "As", "Ga", "Ga", "Ga", "Ga", "Ga", "Ga", "As", "As", "As", "As", "As", "Ga", "As", "Ga", "Ga", "V", "V", "Ga", "Ga", "Ga", "Ga", "Ga", "Ga", "Ga", "Ga", "V", "V", "V", "V", "Ga", "Ga", "Ga", "Ga", "Ga", "Ga", "Ga", "Ga", "Ga", "Ga", "Ga", "Ga", "V", "V", "V", "V", "Ga", "Ga", "Ga", "Ga", "Ga", "Ga", "Ga", "Ga", "V", "V", "Ga", "Ga", "Ga", "Ga", "V", "V", "Ga", "Ga", "Ga", "Ga", "Ga", "Ga", "Ga", "Ga", "V", "V", "V", "V", "Ga", "Ga", "Ga", "Ga", "Ga", "Ga", "Ga", "Ga"], "cartesian_positions_angstrom": [[-1.989, 1.984, -16.368], [-8.004, 4.79, -16.388], [-8.01, 1.941, -16.33], [-1.993, 4.745, -16.308], [-4.175, 3.369, -16.371], [-11.837, 3.375, -16.371], [-4.164, 0.568, -16.362], [-11.85, 0.562, -16.367], [-5.868, 4.803, -14.924], [-10.144, 4.8, -14.924], [-5.898, 1.95, -14.798], [-10.117, 1.942, -14.787], [-3.374, 1.996, -14.158], [-0.6, 2.005, -14.154], [-3.328, 4.994, -14.125], [-0.657, 5.007, -14.122], [-8.006, 3.395, -14.129], [-8.005, 0.385, -14.118], [-9.916, 2.766, -12.209], [-6.119, 2.764, -12.208], [-8.017, 4.584, -12.046], [-2.002, 2.705, -11.978], [-4.037, 4.145, -11.951], [-11.992, 4.146, -11.95], [-6.03, 1.456, -10.088], [-10.001, 1.457, -10.089], [-2.001, 1.322, -10.0], [-4.047, 5.659, -10.023], [-11.984, 5.661, -10.022], [-8.017, 5.745, -9.887], [-2.003, 2.824, -8.03], [-5.998, 2.828, -8.028], [-10.036, 2.829, -8.028], [-12.02, 4.248, -8.016], [-4.013, 4.248, -8.016], [-8.017, 4.225, -7.995], [0.0, 0.0, -6.015], [-2.005, 1.418, -6.015], [-8.019, 0.0, -6.015], [-10.024, 1.418, -6.015], [-4.01, 0.0, -6.015], [-6.015, 1.418, -6.015], [-10.024, 2.835, -4.01], [0.0, 4.253, -4.01], [-6.015, 2.835, -4.01], [-8.019, 4.253, -4.01], [-2.005, 2.835, -4.01], [-4.01, 4.253, -4.01], [-8.019, 0.0, -2.005], [-10.024, 1.418, -2.005], [-4.01, 0.0, -2.005], [-6.015, 1.418, -2.005], [0.0, 0.0, -2.005], [-2.005, 1.418, -2.005], [-6.015, 2.835, 0.0], [-8.019, 4.253, 0.0], [-2.005, 2.835, 0.0], [-4.01, 4.253, 0.0], [-10.024, 2.835, 0.0], [-12.029, 4.253, 0.0], [-4.01, 0.0, 2.005], [-6.015, 1.418, 2.005], [0.0, 0.0, 2.005], [-2.005, 1.418, 2.005], [-8.019, 0.0, 2.005], [-10.024, 1.418, 2.005], [-2.005, 2.835, 4.01], [-4.01, 4.253, 4.01], [-10.024, 2.835, 4.01], [-12.029, 4.253, 4.01], [-6.015, 2.835, 4.01], [-8.019, 4.253, 4.01], [0.0, 0.0, 6.015], [-2.005, 1.418, 6.015], [-8.019, 0.0, 6.015], [-10.024, 1.418, 6.015], [-4.01, 0.0, 6.015], [-6.015, 1.418, 6.015], [-12.032, 4.227, 7.997], [-8.028, 4.249, 8.018], [-4.006, 4.249, 8.018], [-2.02, 2.829, 8.029], [-10.014, 2.829, 8.029], [-6.017, 2.825, 8.03], [-12.033, 5.746, 9.888], [-3.973, 5.662, 10.021], [-8.063, 5.661, 10.022], [-6.018, 1.323, 10.0], [-1.991, 1.456, 10.09], [-10.046, 1.455, 10.091], [-3.985, 4.145, 11.949], [-8.056, 4.143, 11.949], [-6.019, 2.702, 11.978], [-12.033, 4.571, 12.039], [-1.913, 2.762, 12.209], [-10.132, 2.766, 12.208], [-0.007, 0.364, 14.115], [-0.009, 3.405, 14.128], [-4.688, 4.999, 14.121], [-7.353, 5.002, 14.119], [-4.631, 1.997, 14.152], [-7.406, 2.0, 14.152], [-2.112, 1.93, 14.779], [-9.929, 1.932, 14.779], [-2.15, 4.792, 14.916], [-9.897, 4.79, 14.924], [-3.85, 0.553, 16.361], [-8.196, 0.557, 16.361], [-3.838, 3.354, 16.365], [-8.205, 3.355, 16.365], [-6.024, 4.732, 16.303], [-0.007, 1.935, 16.322], [-0.009, 4.779, 16.387], [-6.022, 1.968, 16.362], [-2.135, 1.951, 17.795], [-2.147, 4.788, 17.811], [-9.909, 1.956, 17.796], [-9.897, 4.792, 17.81], [-7.407, 1.958, 18.573], [-7.408, 4.795, 18.569], [-4.636, 1.962, 18.573], [-4.635, 4.8, 18.569], [-0.007, 0.551, 18.59], [-0.007, 3.352, 18.59], [-6.021, 0.534, 20.359], [-6.021, 3.38, 20.361], [-10.645, 1.948, 20.384], [-10.647, 4.783, 20.374], [-1.391, 1.954, 20.385], [-1.39, 4.79, 20.374], [-3.885, 1.954, 21.152], [-3.882, 4.789, 21.153], [-8.155, 1.955, 21.154], [-8.158, 4.79, 21.156], [-2.165, 0.534, 22.6], [-2.165, 3.372, 22.6], [-0.006, 1.952, 22.6], [-0.006, 4.788, 22.6], [-6.02, 1.958, 22.6], [-6.02, 4.795, 22.6], [-9.876, 0.533, 22.602], [-9.876, 3.37, 22.603], [-8.155, 1.951, 24.048], [-8.157, 4.786, 24.046], [-3.884, 1.955, 24.047], [-3.882, 4.791, 24.046], [-1.393, 1.942, 24.818], [-1.391, 4.776, 24.827], [-10.646, 1.948, 24.817], [-10.648, 4.782, 24.827], [-6.02, 0.529, 24.841], [-6.019, 3.376, 24.84], [-0.004, 0.541, 26.611], [-0.004, 3.342, 26.613], [-4.631, 1.95, 26.628], [-4.63, 4.788, 26.631], [-7.4, 1.955, 26.629], [-7.402, 4.793, 26.633], [-9.904, 1.94, 27.405], [-9.892, 4.777, 27.39], [-2.133, 1.942, 27.405], [-2.14, 4.78, 27.392]]}, "structure_relaxed_in_r2scan": {"lattice_angstrom": [[0.0, 5.671, 0.0], [-12.029, 0.0, 0.0], [-4.022, -0.03, 45.233]], "species": ["Ga", "Ga", "Ga", "Ga", "V", "V", "V", "V", "Ga", "Ga", "Ga", "Ga", "Ga", "Ga", "Ga", "Ga", "V", "V", "Ga", "Ga", "As", "Ga", "As", "As", "As", "As", "As", "Ga", "Ga", "Ga", "Ga", "Ga", "Ga", "As", "As", "As", "Ga", "As", "Ga", "As", "Ga", "As", "Ga", "As", "Ga", "As", "Ga", "As", "Ga", "As", "Ga", "As", "Ga", "As", "Ga", "As", "Ga", "As", "Ga", "As", "Ga", "As", "Ga", "As", "Ga", "As", "Ga", "As", "Ga", "As", "Ga", "As", "Ga", "As", "Ga", "As", "Ga", "As", "As", "As", "As", "Ga", "Ga", "Ga", "Ga", "Ga", "Ga", "As", "As", "As", "As", "As", "Ga", "As", "Ga", "Ga", "V", "V", "Ga", "Ga", "Ga", "Ga", "Ga", "Ga", "Ga", "Ga", "V", "V", "V", "V", "Ga", "Ga", "Ga", "Ga", "Ga", "Ga", "Ga", "Ga", "Ga", "Ga", "Ga", "Ga", "V", "V", "V", "V", "Ga", "Ga", "Ga", "Ga", "Ga", "Ga", "Ga", "Ga", "V", "V", "Ga", "Ga", "Ga", "Ga", "V", "V", "Ga", "Ga", "Ga", "Ga", "Ga", "Ga", "Ga", "Ga", "V", "V", "V", "V", "Ga", "Ga", "Ga", "Ga", "Ga", "Ga", "Ga", "Ga"], "cartesian_positions_angstrom": [[-1.996, 1.986, -16.342], [-8.012, 4.81, -16.354], [-8.013, 1.98, -16.327], [-1.997, 4.748, -16.274], [-4.195, 3.388, -16.345], [-11.828, 3.387, -16.346], [-4.185, 0.559, -16.378], [-11.839, 0.557, -16.38], [-5.888, 4.84, -14.88], [-10.136, 4.842, -14.881], [-5.884, 1.964, -14.799], [-10.14, 1.963, -14.798], [-3.384, 1.969, -14.185], [-0.607, 1.969, -14.183], [-3.358, 5.012, -14.104], [-0.638, 5.014, -14.104], [-8.012, 3.337, -14.093], [-8.012, 0.522, -14.065], [-9.83, 2.731, -12.213], [-6.208, 2.731, -12.211], [-8.02, 4.71, -12.08], [-2.003, 2.683, -12.001], [-4.07, 4.108, -11.952], [-11.966, 4.108, -11.951], [-6.033, 1.463, -10.064], [-10.004, 1.463, -10.065], [-2.004, 1.313, -10.004], [-4.055, 5.65, -10.037], [-11.981, 5.65, -10.036], [-8.018, 5.74, -9.86], [-2.004, 2.823, -8.042], [-5.994, 2.833, -8.023], [-10.044, 2.833, -8.024], [-12.026, 4.255, -8.017], [-4.012, 4.255, -8.017], [-8.019, 4.218, -7.982], [0.0, 0.0, -6.015], [-2.005, 1.418, -6.015], [-8.019, 0.0, -6.015], [-10.024, 1.418, -6.015], [-4.01, 0.0, -6.015], [-6.015, 1.418, -6.015], [-10.024, 2.835, -4.01], [0.0, 4.253, -4.01], [-6.015, 2.835, -4.01], [-8.019, 4.253, -4.01], [-2.005, 2.835, -4.01], [-4.01, 4.253, -4.01], [-8.019, 0.0, -2.005], [-10.024, 1.418, -2.005], [-4.01, 0.0, -2.005], [-6.015, 1.418, -2.005], [0.0, 0.0, -2.005], [-2.005, 1.418, -2.005], [-6.015, 2.835, 0.0], [-8.019, 4.253, 0.0], [-2.005, 2.835, 0.0], [-4.01, 4.253, 0.0], [-10.024, 2.835, 0.0], [-12.029, 4.253, 0.0], [-4.01, 0.0, 2.005], [-6.015, 1.418, 2.005], [0.0, 0.0, 2.005], [-2.005, 1.418, 2.005], [-8.019, 0.0, 2.005], [-10.024, 1.418, 2.005], [-2.005, 2.835, 4.01], [-4.01, 4.253, 4.01], [-10.024, 2.835, 4.01], [-12.029, 4.253, 4.01], [-6.015, 2.835, 4.01], [-8.019, 4.253, 4.01], [0.0, 0.0, 6.015], [-2.005, 1.418, 6.015], [-8.019, 0.0, 6.015], [-10.024, 1.418, 6.015], [-4.01, 0.0, 6.015], [-6.015, 1.418, 6.015], [-12.03, 4.214, 7.978], [-8.024, 4.252, 8.014], [-4.008, 4.253, 8.014], [-2.027, 2.832, 8.022], [-10.005, 2.831, 8.022], [-6.016, 2.823, 8.04], [-12.031, 5.735, 9.854], [-3.965, 5.647, 10.031], [-8.067, 5.647, 10.031], [-6.016, 1.308, 9.997], [-1.987, 1.458, 10.058], [-10.046, 1.457, 10.059], [-3.952, 4.101, 11.94], [-8.082, 4.1, 11.941], [-6.016, 2.674, 11.995], [-12.032, 4.695, 12.068], [-1.82, 2.722, 12.205], [-10.216, 2.723, 12.204], [-0.005, 0.501, 14.055], [-0.004, 3.325, 14.083], [-4.659, 5.001, 14.093], [-7.379, 5.002, 14.093], [-4.626, 1.954, 14.169], [-7.41, 1.956, 14.171], [-2.132, 1.945, 14.784], [-9.907, 1.945, 14.784], [-2.13, 4.822, 14.868], [-9.908, 4.823, 14.868], [-3.832, 0.54, 16.367], [-8.206, 0.541, 16.366], [-3.822, 3.366, 16.333], [-8.217, 3.366, 16.333], [-6.019, 4.728, 16.26], [-0.005, 1.963, 16.314], [-0.005, 4.791, 16.342], [-6.019, 1.966, 16.328], [-2.142, 1.955, 17.822], [-2.137, 4.798, 17.803], [-9.896, 1.955, 17.822], [-9.901, 4.798, 17.803], [-7.399, 1.971, 18.56], [-7.41, 4.806, 18.558], [-4.64, 1.971, 18.561], [-4.629, 4.806, 18.558], [-0.005, 0.563, 18.588], [-0.005, 3.369, 18.585], [-6.019, 0.543, 20.349], [-6.019, 3.39, 20.35], [-10.643, 1.959, 20.38], [-10.643, 4.796, 20.369], [-1.395, 1.959, 20.38], [-1.395, 4.796, 20.369], [-3.876, 1.96, 21.128], [-3.877, 4.798, 21.132], [-8.162, 1.96, 21.128], [-8.162, 4.798, 21.132], [-2.18, 0.535, 22.609], [-2.183, 3.376, 22.609], [-0.004, 1.957, 22.609], [-0.004, 4.79, 22.609], [-6.019, 1.968, 22.609], [-6.019, 4.8, 22.609], [-9.858, 0.535, 22.609], [-9.855, 3.376, 22.61], [-8.162, 1.958, 24.09], [-8.162, 4.796, 24.086], [-3.876, 1.958, 24.09], [-3.877, 4.796, 24.086], [-1.395, 1.954, 24.839], [-1.394, 4.791, 24.85], [-10.643, 1.954, 24.839], [-10.643, 4.791, 24.85], [-6.019, 0.539, 24.87], [-6.019, 3.386, 24.87], [-0.004, 0.555, 26.632], [-0.004, 3.361, 26.634], [-4.639, 1.965, 26.659], [-4.629, 4.8, 26.66], [-7.399, 1.964, 26.66], [-7.41, 4.8, 26.66], [-9.896, 1.946, 27.399], [-9.901, 4.789, 27.416], [-2.143, 1.946, 27.398], [-2.136, 4.788, 27.416]]}}], "notes_on_the_results": {"notes": ["the search could add or remove atoms at the chemical potentials given, as if from a reservoir, and the interface energy includes what that gained; had the two crystals been their only source, with pure elements left over, the same cells would give 1.21 J/m², or less if those elements reacted in turn", "the calculated gap is 0.2 to 0.4 eV narrower than the measured one"]}, "run_times": ["structure search with the learned potential PET-MAD, 2 runs (162 to 285 atoms): 624 to 1,452 s each on 16 vCPUs (AMD EPYC, Intel Xeon).", "r²SCAN relaxation in our DFT code (285 atoms): 907 s on 60 vCPUs (Intel Xeon).", "r²SCAN single point in our DFT code (285 atoms): 2,551 s on 60 vCPUs (Intel Xeon).", "r²SCAN relaxation in our DFT code (162 atoms): 319 s on 16 vCPUs (AMD EPYC).", "r²SCAN single point in our DFT code (162 atoms): 222 s on 60 vCPUs (AMD EPYC)."]}